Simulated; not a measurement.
{"formula": "Na7Al(CO3)2(HCO3)2F4", "space_group": "P-1", "property": "refractive index and optical absorption", "method": {"name": "r²SCAN by independent particles, moved to HSE06's gap, without excitons, local fields, phonons or spin–orbit coupling", "program": "dft", "known_error": "In our tests on 54 crystals with direct gaps over 1.2 eV, it missed the refractive index measured below the gap by 3% on average, while Abbe numbers were about a quarter too high, and absorption near the edge was often only half the measured."}, "notes": ["Local fields, which are strong in a molecule or a molecular ion, would lower the index most along its bonds, and can halve the birefringence, though they hardly changed a carbonate's.", "The onsets share the error of HSE06's gap. In our tests on 19 crystals other than halides to which it gave over 6 eV, HSE06 missed the measured gap, mostly an edge of absorption, by 0.65 eV on average, and was usually too narrow.", "The remaining notes are on the crystal's structure and ground state.", "The gap in r²SCAN is typically 20 to 30% too narrow, by our tests."], "values": {"refractive_index_at_long_wavelengths": 1.48, "electronic_permittivity": 2.2, "refractive_index_at_589_nm": 1.49, "refractive_index_at_589_nm_by_polarisation": {"at 14° from b": 1.39, "at 49° from a": 1.52, "at 24° from c": 1.56}, "birefringence_at_long_wavelengths": 0.158, "birefringence_at_589_nm": 0.165, "abbe_number": 74, "onset_of_direct_absorption_at_1_per_μm_eV": 7.96, "onset_above_band_gap_eV": 0.95, "onset_of_direct_absorption_at_10_per_μm_eV": 8.58, "direct_absorption_at_589_nm_per_μm": 0, "efficiency_of_an_ideal_solar_cell_0.5_μm_thick_by_direct_absorption_percent": 0.0}, "measured": ["Measured: refractive index 1.479 (barentsite, at 589 nm, middle principal value).", "Measured: refractive index 1.358 (barentsite, at 589 nm, least principal value)."], "structure": {"cell": {"a": 6.418, "b": 6.602, "c": 8.791, "alpha": 80.32, "beta": 82.55, "gamma": 61.93}, "sites": [["Na", "1a", 0, 0, 0], ["Na", "1c", 0, 0.5, 0], ["Na", "1d", 0.5, 0, 0], ["Na", "2i", 0.3414, 0.3849, 0.6418], ["Na", "2i", 0.3417, 0.8813, 0.6439], ["Al", "1e", 0.5, 0.5, 0], ["H", "2i", -0.0026, 0.7636, 0.5075], ["C", "2i", 0.1754, 0.1126, 0.2998], ["C", "2i", 0.1845, 0.6119, 0.2851], ["O", "2i", 0.0291, 0.7662, 0.6184], ["O", "2i", 0.0273, 0.2591, 0.6615], ["O", "2i", 0.16, 0.132, 0.1568], ["O", "2i", 0.2164, 0.6082, 0.1354], ["O", "2i", 0.3534, 0.4946, 0.3733], ["O", "2i", 0.3596, 0.9929, 0.3732], ["F", "2i", 0.3596, 0.3921, 0.8916], ["F", "2i", 0.3661, 0.7864, 0.8935]], "relaxed_in": "r²SCAN", "starting_structure": "a measured one from the Crystallography Open Database"}, "ground_state": {"method": "r²SCAN", "program": "dft", "energy_above_hull_meV_per_atom": 0, "magnetic_order": "none"}, "notes_on_the_results": {"notes": ["Every transition is moved up by 1.24 eV, which makes the least direct gap 7.04 eV, as in HSE06. The band gap in HSE06 is 7.01 eV, and without phonons nothing is absorbed between the two.", "The transition across r²SCAN's least direct gap, at Γ, is weak: its Kane energy 2|p|²/m is 0.02 eV, as a mean over polarisations. That is summed over the 2 transitions within about 0.03 eV of the lowest. The first transition at that point whose mean Kane energy is 1 eV or more lies 1.16 eV higher.", "Direct absorption that is under 1 per μm, but can still matter in a thick piece, begins at the least direct gap of 7.04 eV.", "Some polarisation reaches 1 per μm at 7.65 eV, and at 8.47 eV all of them do, a spread of 0.82 eV. The first polarisation lies at 44° from a and the last at 4° from b, 86° apart. In between, the strongest absorption falls back to 0.82 per μm, at 7.85 eV.", "Up to 14 eV, the mean ε₂, smoothed, has a peak of 5.1 at 9.3 eV."]}, "run_times": {"this_property": ["HSE06 single point with band energies (30 atoms, 18 k-points, bands at 6 k-points): 28 s on 16 vCPUs (AMD EPYC).", "r²SCAN single point with independent-particle optics, 2 runs (30 atoms, 75 k-points): 24 s (1 k-point for the optics, 55 empty bands) and 6.5 min (81 empty bands) on 16 vCPUs (AMD EPYC).", "Together these used 2.0 vCPU-hours."]}}